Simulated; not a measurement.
{"formula": "Y6AgAl5", "space_group": "Cmmm", "property": "electric field gradients and quadrupole couplings", "method": {"name": "r²SCAN", "program": "dft", "known_error": "In our tests on 74 crystals, 83 quadrupole couplings of various elements lay typically 10% from the measured ones, and within 25% four times in five, though small ones can be far off."}, "notes": ["The gradients are for atoms at rest. Vzz is the tensor's principal value of largest size. A coupling is the size of eQVzz/h, for the isotope's tabulated quadrupole moment Q (Stone, IAEA, INDC(NDS)-0833, 2021). A site's number counts its element's sites in the structure's order."], "caution": "Some of these results are doubtful; see the notes after them.", "values": {"sites": {"Y1": {"Vzz_1e21_V_per_m2": -0.92, "asymmetry": 0.8}, "Y2": {"Vzz_1e21_V_per_m2": -0.71, "asymmetry": 0.17}, "Ag": {"Vzz_1e21_V_per_m2": 0.58, "asymmetry": 0.6}, "Al1": {"Vzz_1e21_V_per_m2": -1.44, "asymmetry": 0.01, "Vzz_axis": "along c", "isotope": "27Al", "quadrupole_coupling_size_MHz": 5.12, "highest_NQR_line_MHz": 1.54}, "Al2": {"Vzz_1e21_V_per_m2": 0.77, "asymmetry": 0.33, "Vzz_axis": "along c", "isotope": "27Al", "quadrupole_coupling_size_MHz": 2.72, "highest_NQR_line_MHz": 0.799}, "Al3": {"Vzz_1e21_V_per_m2": -0.19, "asymmetry": 0.09, "Vzz_axis": "along c", "isotope": "27Al", "quadrupole_coupling_size_MHz": 0.662, "highest_NQR_line_MHz": 0.198}}}, "structure": {"cell": {"a": 5.111, "b": 15.338, "c": 7.238}, "sites": [["Y", "4k", 0, 0, 0.2498], ["Y", "8n", 0, 0.3337, 0.2496], ["Ag", "2b", 0.5, 0, 0], ["Al", "2c", 0.5, 0, 0.5], ["Al", "4i", 0, 0.1647, 0], ["Al", "4j", 0, 0.1669, 0.5]], "relaxed_in": "r²SCAN", "starting_structure": "a calculated one from the Alexandria database"}, "ground_state": {"method": "r²SCAN", "program": "dft", "energy_above_hull_meV_per_atom": 32, "magnetic_order": "none"}, "notes_on_the_results": {"notes": ["By Löwdin's projections, Al1's p orbital along the axis of Vzz holds 0.94 electrons, and the two across it 0.76 each on average; Al2's p orbital along the axis of Vzz holds 0.76 electrons, and the two across it 0.85 each on average; Al3's p orbital along the axis of Vzz holds 0.79 electrons, and the two across it 0.78 each on average. These counts move charge from anions to cations, so they compare only between sites with like neighbours, and to about 0.03 electron. In our tests an imbalance of under 0.2 electron followed the gradient poorly.", "At Y1, Y2 and Ag, a coarser mesh of k-points may change the gradient by up to a quarter, or by 0.04 × 10²¹ V/m² where it is small."]}, "run_times": {"this_property": ["r²SCAN single point with electric field gradients, 2 runs (12 atoms): 8 s (320 k-points) and 14 s (648 k-points) on 16 vCPUs (AMD EPYC).", "r²SCAN single point (12 atoms, 320 k-points): 10 s on 16 vCPUs (AMD EPYC).", "Together these used 8.5 vCPU-minutes."]}}